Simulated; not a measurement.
{"formula": "ZrS2", "space_group": "P2_1/m", "property": "lattice thermal conductivity", "of": {"temperature_K": 600}, "method": {"name": "the phonons' Boltzmann equation with three-phonon, four-phonon and isotope scattering, and wave-like tunnelling between branches, on forces from r²SCAN", "program": "The DFT code, phono3py 4.13 and FourPhonon 1.3, with our own scripts for the force constants", "known_error": "In our test of r²SCAN near 300 K on 44 crystals that are bonded in three dimensions, it lay typically 13% above single crystals' measured values and 50% above polycrystals', and one in ten was off by a factor of 2."}, "notes": ["The conductivity is a mean over directions, for the perfect lattice as it is at 0 K, whether or not that survives to this temperature.", "The force constants were fitted to the forces in 244 randomly displaced supercells, with Born charges found by perturbation theory with r²SCAN.", "The strongest bonds set the cubic forces' share, which says little of a loosely held atom.", "The carriers' medians are weighted by the heat that each mode carries, and that of the free path needn't be the product of the other two. These medians follow whichever modes still carry the heat, so more scattering can raise them.", "Branches are counted from the lowest at each wavevector.", "The phonons' mesh has 1,989 wavevectors, and a listed mode's share of the heat is that of all its equivalent wavevectors together. The modes nearest Γ also stand for the longer waves that the mesh misses, so their shares, and those of the lowest frequencies, depend on the mesh.", "Tunnelling between branches is in the conductivity, and is left out of the shares of the heat and of the medians.", "An element's sites are numbered in the order in which the structure lists them.", "Wavevectors q are in the reciprocal axes of the conventional cell.", "The remaining notes are on the crystal's structure and ground state.", "The gap in r²SCAN is typically 20 to 30% too narrow, by our tests."], "structure": {"cell": {"a": 5.102, "b": 3.85, "c": 6.597, "beta": 107.95}, "sites": [["Zr", "2e", 0.1395, 0.25, 0.2739], ["S", "2e", 0.725, 0.25, 0.4319], ["S", "2e", 0.7326, 0.25, 0.9337]], "relaxed_in": "r²SCAN", "starting_structure": "a calculated one from the Alexandria database"}, "values": {"conductivity_W_per_m_K": 4.6, "conductivity_by_axis_W_per_m_K": {"a": 3.1, "b": 5.1, "c": 5.4}, "isotopically_pure_conductivity_W_per_m_K": 4.6, "conductivity_in_100_nm_grains_W_per_m_K": 3.3, "conductivity_by_axis_within_one_100_nm_grain_W_per_m_K": {"a": 2.3, "b": 3.7, "c": 4.0}, "frequency_below_which_heat_is_carried_in_100_nm_grains_cm-1": {"50%": 84, "90%": 246}, "percent_of_heat_by_the_lowest_three_branches_in_100_nm_grains": 69, "lattice_thermal_diffusivity_mm2_per_s": 2.3, "isochoric_heat_capacity_MJ_per_m3_K": 1.96, "heat_carriers": {"median_free_path_nm": 20, "median_speed_km_per_s": 2.9, "median_lifetime_ps": 6.4, "percent_of_heat_capacity_that_carries_half_the_heat": 1.5}, "frequency_below_which_heat_is_carried_cm-1": {"50%": 72, "90%": 168}, "percent_of_heat_by_frequency_cm-1": {"0 to 50": 35, "50 to 100": 37, "100 to 150": 16, "150 to 200": 2, "200 to 250": 3, "250 to 300": 4, "over 300": 2}, "percent_of_heat_by_branch": {"1": 20, "2": 29, "3": 27, "4": 7, "5": 6, "6": 1, "7 to 18": 10}, "modes_that_carry_the_most_heat": [{"branch": 3, "at": "q = (0, 1/17, 0)", "equivalent_wavevectors": 2, "frequency_cm-1": 27, "speed_km_per_s": 5.3, "lifetime_ps": 72, "percent_of_heat": 2.7}, {"branch": 3, "at": "q = (0, 0, 1/9)", "equivalent_wavevectors": 2, "frequency_cm-1": 38, "speed_km_per_s": 6.4, "lifetime_ps": 35, "percent_of_heat": 2.2}, {"branch": 2, "at": "q = (0, 1/17, 1/9)", "equivalent_wavevectors": 4, "frequency_cm-1": 29, "speed_km_per_s": 3.6, "lifetime_ps": 57, "percent_of_heat": 1.8}, {"branch": 2, "at": "q = (0, 1/17, 0)", "equivalent_wavevectors": 2, "frequency_cm-1": 19, "speed_km_per_s": 3.7, "lifetime_ps": 96, "percent_of_heat": 1.8}, {"branch": 2, "at": "q = (1/13, 0, 0)", "equivalent_wavevectors": 2, "frequency_cm-1": 19, "speed_km_per_s": 3.5, "lifetime_ps": 98, "percent_of_heat": 1.7}, {"branch": 3, "at": "q = (0, 1/17, 1/9)", "equivalent_wavevectors": 4, "frequency_cm-1": 44, "speed_km_per_s": 5.7, "lifetime_ps": 20, "percent_of_heat": 1.6}, {"branch": 3, "at": "q = (1/13, 1/17, −1/9)", "equivalent_wavevectors": 4, "frequency_cm-1": 46, "speed_km_per_s": 5.4, "lifetime_ps": 17, "percent_of_heat": 1.2}, {"branch": 2, "at": "q = (1/13, 1/17, −1/9)", "equivalent_wavevectors": 4, "frequency_cm-1": 31, "speed_km_per_s": 3.6, "lifetime_ps": 38, "percent_of_heat": 1.2}], "heat_capacity_weighted_anharmonic_linewidth_percent_of_frequency": 2.2, "cubic_forces_at_classical_thermal_displacements_percent_of_harmonic": 22, "four_phonon_percent_of_heat_carrying_phonons_scattering": 9, "tunnelling_percent_of_conductivity": 4}, "ground_state": {"method": "r²SCAN", "program": "dft", "energy_above_hull_meV_per_atom": 27, "magnetic_order": "none"}, "notes_on_the_results": {"notes": ["The conductivity would be 10% higher without four-phonon scattering, and 1% lower in the relaxation-time approximation.", "Our own correction for the longest sound waves, which phono3py's mesh samples poorly, gives 10% of the conductivity.", "The grains' walls are taken to scatter every phonon. The conductivity in grains includes 0.18 W/(m K) of tunnelling, which was calculated again with the walls' scattering added to the modes' widths. The values by axis within one grain include tunnelling.", "Tunnelling isn't calculated again for the mean values without four-phonon scattering and with one isotope of each element, but is held at 0.18 W/(m K).", "By the fitted force constants, the lowest optical mode at Γ is 112 cm⁻¹, moving the atoms mostly along b, with 84% of its kinetic energy on Zr and 16% on S; and the lowest mode of the waves that double the cell, at q = (1/2, 0, 1/2), is 69 cm⁻¹, moving the atoms mostly along b, with 63% of its kinetic energy on Zr and 37% on S (25% on S2 and 11% on S1). A mode can be low because its atoms are heavy, so these shares needn't show which atom is held most loosely.", "A separate calculation of its harmonic spectrum, by frozen waves, found no imaginary mode at its own wavevectors.", "The remaining notes are on the crystal's structure and ground state.", "The crystal lies 27 meV per atom above another structure of this formula, one from the Materials Project in space group P-3m1."]}, "run_times": {"this_property": ["Drawing of randomly displaced supercells: 2 s on 4 vCPUs (AMD EPYC).", "r²SCAN single point, 230 runs: from 9 s (18 atoms, 18 k-points) to 46 s (30 atoms, 15 k-points) on 4 vCPUs (Intel Xeon), summing to 74 min.", "r²SCAN single point, 18 runs: from 5 s (30 atoms, 16 k-points) to 20 s (30 atoms, 36 k-points) on 16 vCPUs, summing to 3.0 min.", "r²SCAN DFPT permittivity and Born charges with their ground state (6 atoms, 120 k-points, further k-points of its own for the field's response): 19 s on 16 vCPUs (AMD EPYC).", "phono3py and FourPhonon, phonon Boltzmann transport with three-phonon scattering and randomly sampled four-phonon processes, after a fit of force constants to given forces (6 atoms, 1,989 three-phonon q-points): 5.3 min on 16 vCPUs (AMD EPYC).", "Together these used 7.2 vCPU-hours."]}}